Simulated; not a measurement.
{"formula": "NaCa3RuO6", "space_group": "R-3c", "property": "refractive index and optical absorption", "method": {"name": "r²SCAN by independent particles, moved to HSE06's gap, without excitons, local fields, phonons or spin–orbit coupling", "program": "dft", "known_error": "We have no test on magnets, and in our tests on 54 other crystals with direct gaps over 1.2 eV, it missed the refractive index measured below the gap by 3% on average."}, "notes": ["In a magnet one shift for all transitions is crude, and those within an ion's own shell, which colour many such crystals, are missing.", "The onsets share the error of HSE06's gap. In our one test on a magnet of a 4d or 5d metal HSE06's gap was about 2 eV wider than the measured one, and in 44 magnetic insulators of 3d metals it missed by 0.7 eV on average.", "Coordinates of k are in the reciprocal axes of the conventional cell.", "The remaining notes are on the crystal's structure and ground state.", "r²SCAN can choose the wrong magnetic order, or give one to a crystal that really has none."], "caution": "The crystal's structure or ground state is in some doubt; see the notes after the results.", "values": {"refractive_index_at_long_wavelengths": 2.15, "electronic_permittivity": 4.61, "refractive_index_at_589_nm": 2.29, "refractive_index_at_589_nm_by_polarisation": {"across c": 2.31, "along c": 2.25}, "birefringence_at_long_wavelengths": 0.043, "birefringence_at_589_nm": 0.063, "abbe_number": 7.7, "onset_of_direct_absorption_at_1_per_μm_eV": 2.86, "onset_above_band_gap_eV": 0.03, "onset_of_direct_absorption_at_10_per_μm_eV": 2.99, "direct_absorption_at_589_nm_per_μm": 0, "efficiency_of_an_ideal_solar_cell_0.5_μm_thick_by_direct_absorption_percent": 5.7}, "structure": {"cell": {"a": 9.209, "c": 11.133}, "sites": [["Na", "6a", 0, 0, 0.25], ["Ca", "18e", 0.3557, 0, 0.25], ["Ru", "6b", 0, 0, 0], ["O", "36f", 0.0309, 0.1886, 0.3999]], "relaxed_in": "r²SCAN", "starting_structure": "a calculated one from the Materials Project"}, "ground_state": {"method": "r²SCAN", "program": "dft", "energy_above_hull_meV_per_atom": 0, "magnetic_order": "antiferromagnetic"}, "notes_on_the_results": {"notes": ["Every transition is moved up by 1.32 eV, which makes the least direct gap 2.85 eV, as in HSE06. The band gap in HSE06 is 2.83 eV, and without phonons nothing is absorbed between the two.", "The transition across r²SCAN's least direct gap, at the zone-boundary point k = (0, 1, 0.5), is weak: its Kane energy 2|p|²/m is 0.09 eV, as a mean over polarisations (0.13 across c and 0.00 along c). That is summed over the 2 transitions within about 0.03 eV of the lowest. No transition at that point up to 3.0 eV higher has a mean Kane energy of 1 eV.", "Some polarisation reaches 1 per μm at 2.85 eV, and at 2.94 eV all of them do, a spread of 0.08 eV. By axis, it is first reached at 2.85 eV across c and 2.94 eV along c.", "Up to 10 eV, the mean ε₂, smoothed, has 5 peaks, of which the lowest in energy and the most prominent are 4.2 at 3.1 eV, 4.6 at 4.3 eV, 4.4 at 6.8 eV and 5.8 at 8.7 eV.", "Sunlight (AM1.5G) offers 2.9 mA/cm² above the band gap of 2.83 eV, of which a film 500 nm thick on a mirror, with no reflection at its front, absorbs 2.5. With only the radiative loss of a perfect absorber with that gap, a film's efficiency would be 5.7%.", "The remaining notes are on the crystal's structure and ground state.", "Without a U, the gap in r²SCAN of a compound with moments on an open d shell can be several times too narrow.", "The ground state leaves out spin–orbit coupling, which is strong on Ru, and can change or remove the moments, and with them the order and any gap."]}, "run_times": {"this_property": ["HSE06 single point with band energies (22 atoms, 32 k-points, bands at 1 k-point, spin-polarised): 66 s on 16 vCPUs (Intel Xeon).", "r²SCAN single point with independent-particle optics, 2 runs (22 atoms, 128 k-points, spin-polarised): 60 s (1 k-point for the optics, 71 empty bands) and 57 min (102 empty bands) on 4 vCPUs (Intel Xeon).", "Together these used 4.1 vCPU-hours."]}}